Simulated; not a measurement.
{"material": "amorphous SiO₂/largely crystalline HfO₂ with an oxide layer of 75% Ge and 25% Ta", "family": "dipole layers between amorphous silica and largely crystalline hafnia", "design": {"dopant": "Ta", "codopant": "Ge", "share": 75}, "added_cations_1e14_per_cm2": {"Ge": 5.44, "Ta": 1.81}, "method": "Learned potentials made this structure. NEP89 quenched the two films, and PET-MAD relaxed them, and then, with every mass set to 25 u, melted the middle of the stack at 5000 K, held it at 3200 K for 4.5 ps, cooled it to 1400 K in 9 ps and then to 100 K, and relaxed it. r²SCAN at 500 eV (PAW, Γ point, dipole correction) then relaxed it for up to 12 steps, towards 0.12 eV/Å. Atoms tagged 0 stayed where the potentials put them, and those tagged 2 moved as one body. The undoped stacks' and crystalline oxides' values were calculated beforehand in the DFT code, with the same PAW files. A threshold shift is the vacuum step of a blank, which is the same stack with a layer of HfO₂, less this stack's.", "check_against_measurements": "This method missed its check: for six elements, differences between mean shifts were 0.32 V off, where 0.25 was allowed and predicting no change gives 0.44. That supports a large change's direction, and not its size. The other quantities are unchecked. No measured shift was compared for Ge.", "limits": "There is no silicon channel, gate metal or fixed charge, and the layer was put at the interface by hand. The potentials have no explicit long-range electrostatics. PET-MAD's energies favour large dipoles more than r²SCAN's do, so it probably exaggerates differences between layers. The slab's free faces can set its gap. The melt's height is fixed by an assumed volume for each oxide, which the added thickness mostly repeats.", "note": "This is one small glass. Its step scatters from glass to glass by 0.6 to 1.2 V, depending on the layer, so only the mean of many is a prediction. A state's shares are as the DFT code divides it among the atoms, and another division would give other shares.", "zero_of_the_shifts": "The blank only adds HfO₂ to HfO₂, which should shift nothing, yet its vacuum step lies 0.26 ± 0.05 V from that of the stack with no layer, for an unknown cause. So the zero of these shifts is unsure by about that much, and those from the blank were mostly more negative than the measured ones. This layer's mean shift is negative from the blank and positive from the stack with no layer, so the calculation doesn't show which way it moves a threshold.", "threshold_shift_of_all_cells_V": {"mean": -0.209, "standard_error": 0.072, "cells": 126, "mean_from_the_stack_with_no_layer": 0.06}, "r2SCAN": {"vacuum_step_hafnia_less_silica_eV": -1.717, "slab_gap_eV": 3.848, "highest_filled_state_shares": {"Si": 0.0, "O": 0.95, "Hf": 0.05, "Ge": 0.0, "Ta": 0.0}, "lowest_empty_state_shares": {"Si": 0.0, "O": 0.43, "Hf": 0.52, "Ge": 0.04, "Ta": 0.01}, "threshold_shift_V": -0.305, "largest_force_left_eV_per_angstrom": 0.116, "dopants": {"Ge": {"effective_coordination_number": 4.05, "oxygen_bond_angstrom": 1.765, "share_of_its_oxygens_on_Si": 0.36, "share_of_its_oxygens_on_Hf": 0.36}, "Ta": {"effective_coordination_number": 4.58, "oxygen_bond_angstrom": 1.925, "share_of_its_oxygens_on_Si": 0.4, "share_of_its_oxygens_on_Hf": 0.3}}, "Si_O_Si_bridges": 39, "oxygens_on_one_Si": 18, "O_O_bonds": 0}, "structure_from_the_learned_potentials": {"cell_angstrom": [10.5, 10.5, 29.0], "elements": "Si O Si O Si O Si Si O O O Si O Si O O O Si O O O O Si O Si O O O O Si O O O O O O Si Si Si Si Si O O O O O Si O O O O O O O O O Si O O O Si Si O O O Si O Si O O Si Si O O Hf Hf O O Hf O Hf O O O O Hf Hf O Hf O Hf O O Hf O O O O O Hf O Hf O O O O Hf O O O O Hf O O Hf O O Hf Hf O O Hf O Hf Hf O Hf O O O Hf O O O Hf O O O O O O Hf Hf O O Ge O O O O Ge O Ge O O Ta O O O O Ta Ge O O Ge Ge O O O", "tags": "0101000011111101111111011001100100101110100001111000001000010100110100101212211221211221122211122111212111112212111122111222121212212212221212221111111111111111111111111", "positions_angstrom": [[3.743, 9.258, 7.129], [5.837, 3.522, 10.457], [0.996, 9.025, 6.287], [0.273, 0.145, 13.121], [5.669, 6.847, 7.295], [3.729, 0.395, 7.342], [1.188, 6.043, 5.968], [9.689, 3.949, 5.736], [3.787, 1.196, 15.013], [10.374, 9.056, 11.334], [0.726, 2.141, 17.587], [8.676, 1.45, 9.188], [1.408, 7.211, 9.963], [0.923, 5.95, 10.874], [6.398, 7.084, 8.72], [7.796, 7.919, 15.606], [9.128, 7.084, 17.886], [5.712, 8.965, 17.379], [0.307, 4.819, 9.85], [3.086, 3.098, 10.3], [6.022, 7.074, 13.977], [4.812, 1.238, 11.005], [3.985, 4.706, 6.089], [8.766, 0.249, 10.248], [0.186, 1.812, 13.469], [5.349, 4.508, 5.164], [6.988, 3.467, 6.997], [8.45, 2.885, 10.002], [2.487, 0.43, 12.334], [10.188, 5.199, 8.402], [9.614, 4.097, 7.364], [8.23, 9.671, 12.59], [8.946, 6.193, 8.687], [3.477, 3.138, 6.328], [10.242, 6.35, 11.932], [4.702, 2.614, 8.409], [7.312, 6.6, 14.873], [9.378, 9.81, 13.73], [4.61, 2.579, 10.027], [4.295, 1.884, 7.025], [7.37, 3.866, 10.812], [2.595, 9.152, 5.98], [4.532, 5.652, 7.34], [8.241, 4.316, 5.031], [0.747, 9.041, 7.898], [2.106, 5.214, 11.726], [10.015, 6.664, 13.503], [8.087, 8.104, 10.391], [0.85, 6.342, 14.345], [8.18, 1.117, 5.993], [0.695, 7.567, 5.621], [9.844, 1.242, 8.002], [0.072, 10.287, 5.799], [0.232, 5.026, 5.15], [1.899, 9.77, 10.318], [2.716, 5.594, 5.564], [6.854, 4.629, 5.846], [5.634, 1.477, 6.212], [7.288, 1.22, 8.404], [7.533, 3.775, 12.418], [9.772, 1.103, 6.351], [8.826, 9.366, 11.072], [5.046, 8.304, 6.792], [3.22, 8.6, 8.522], [7.492, 5.457, 10.56], [7.723, 6.726, 9.591], [6.85, 6.189, 6.356], [1.738, 8.623, 9.183], [0.929, 5.877, 7.579], [10.278, 2.436, 5.552], [1.332, 9.718, 11.866], [7.044, 1.832, 6.908], [1.897, 8.544, 12.861], [3.056, 3.103, 21.956], [9.042, 8.881, 16.737], [1.808, 6.595, 23.542], [5.911, 4.85, 23.966], [5.435, 9.335, 15.831], [0.493, 10.142, 19.705], [0.661, 4.846, 23.969], [1.808, 3.098, 23.542], [9.036, 3.112, 18.274], [8.306, 3.097, 21.957], [1.769, 9.905, 15.362], [8.569, 6.083, 13.952], [9.72, 8.345, 22.438], [7.058, 3.098, 23.543], [2.366, 6.641, 17.929], [3.759, 3.238, 19.296], [0.664, 8.346, 23.963], [4.47, 8.35, 22.438], [5.585, 10.099, 22.153], [4.232, 5.172, 20.329], [9.927, 3.281, 16.455], [4.268, 1.45, 20.263], [0.663, 1.348, 23.965], [8.305, 6.601, 21.956], [1.608, 1.276, 20.114], [9.496, 10.118, 18.36], [3.455, 10.13, 19.674], [3.104, 4.851, 23.915], [5.626, 6.519, 19.47], [0.334, 6.594, 22.153], [0.198, 5.002, 16.823], [9.549, 8.597, 20.373], [0.415, 6.456, 19.423], [7.872, 9.95, 19.7], [4.795, 9.922, 18.288], [0.336, 3.098, 22.152], [3.054, 10.097, 21.955], [4.82, 9.673, 13.213], [9.721, 4.846, 22.439], [1.993, 4.1, 19.491], [8.411, 3.338, 15.182], [2.158, 1.059, 16.569], [5.479, 7.396, 17.706], [8.355, 1.351, 23.914], [1.807, 10.096, 23.54], [8.828, 6.576, 19.798], [9.607, 1.388, 20.347], [7.212, 5.159, 19.694], [9.721, 1.348, 22.439], [5.912, 1.348, 23.968], [7.056, 6.599, 23.541], [7.894, 3.126, 19.888], [3.105, 8.348, 23.913], [2.38, 6.726, 19.901], [3.104, 1.35, 23.908], [6.122, 1.872, 13.935], [8.352, 4.849, 23.911], [4.47, 4.849, 22.439], [7.128, 7.907, 19.894], [8.356, 8.348, 23.915], [8.304, 10.099, 21.957], [0.458, 2.859, 19.531], [5.584, 3.098, 22.154], [3.055, 6.598, 21.956], [5.913, 8.351, 23.965], [5.064, 4.683, 18.188], [0.332, 10.097, 22.153], [4.257, 8.06, 20.226], [4.472, 1.348, 22.437], [7.058, 10.098, 23.544], [5.584, 6.6, 22.151], [0.634, 2.147, 15.005], [7.717, 2.696, 13.741], [6.174, 2.668, 16.678], [9.609, 4.493, 20.346], [4.562, 4.06, 15.288], [7.242, 9.456, 17.747], [5.044, 2.347, 15.353], [1.818, 8.691, 20.101], [4.987, 8.417, 14.428], [7.088, 1.303, 19.764], [3.476, 7.632, 14.899], [1.697, 8.143, 14.724], [3.629, 2.834, 12.928], [3.428, 2.275, 17.59], [0.881, 2.732, 12.344], [0.472, 7.954, 16.456], [4.17, 0.933, 12.777], [0.567, 6.543, 17.587], [10.019, 8.3, 13.906], [2.03, 10.282, 18.148], [5.697, 4.429, 16.599], [2.412, 3.501, 11.87], [6.924, 5.488, 15.993], [9.072, 1.732, 13.209], [9.125, 10.287, 15.23]]}, "structure_after_r2SCAN": {"cell_angstrom": [10.5, 10.5, 29.0], "elements": "Si O Si O Si O Si Si O O O Si O Si O O O Si O O O O Si O Si O O O O Si O O O O O O Si Si Si Si Si O O O O O Si O O O O O O O O O Si O O O Si Si O O O Si O Si O O Si Si O O Hf Hf O O Hf O Hf O O O O Hf Hf O Hf O Hf O O Hf O O O O O Hf O Hf O O O O Hf O O O O Hf O O Hf O O Hf Hf O O Hf O Hf Hf O Hf O O O Hf O O O Hf O O O O O O Hf Hf O O Ge O O O O Ge O Ge O O Ta O O O O Ta Ge O O Ge Ge O O O", "tags": "0101000011111101111111011001100100101110100001111000001000010100110100101212211221211221122211122111212111112212111122111222121212212212221212221111111111111111111111111", "positions_angstrom": [[3.743, 9.258, 7.129], [5.849, 3.583, 10.424], [0.996, 9.025, 6.287], [0.323, 0.153, 13.027], [5.669, 6.847, 7.295], [3.729, 0.395, 7.342], [1.188, 6.043, 5.968], [9.689, 3.949, 5.736], [3.88, 1.189, 14.914], [10.398, 9.065, 11.269], [0.824, 2.169, 17.453], [8.677, 1.482, 9.177], [1.446, 7.227, 9.94], [0.976, 5.957, 10.835], [6.398, 7.084, 8.72], [7.874, 7.951, 15.491], [9.232, 7.096, 17.72], [5.832, 9.014, 17.219], [0.341, 4.82, 9.833], [3.119, 3.126, 10.272], [6.141, 7.094, 13.833], [4.869, 1.268, 10.956], [3.985, 4.706, 6.089], [8.782, 0.302, 10.253], [0.236, 1.821, 13.36], [5.349, 4.508, 5.164], [6.988, 3.467, 6.997], [8.454, 2.934, 9.957], [2.53, 0.443, 12.277], [10.188, 5.199, 8.402], [9.614, 4.097, 7.364], [8.267, 9.66, 12.549], [8.946, 6.193, 8.687], [3.477, 3.138, 6.328], [10.296, 6.371, 11.875], [4.702, 2.614, 8.409], [7.409, 6.624, 14.762], [9.44, 9.813, 13.654], [4.642, 2.611, 10.013], [4.295, 1.884, 7.025], [7.382, 3.911, 10.782], [2.595, 9.152, 5.98], [4.532, 5.652, 7.34], [8.241, 4.316, 5.031], [0.747, 9.041, 7.898], [2.162, 5.241, 11.694], [10.108, 6.687, 13.443], [8.103, 8.148, 10.328], [0.954, 6.364, 14.264], [8.18, 1.117, 5.993], [0.695, 7.567, 5.621], [9.844, 1.242, 8.002], [0.072, 10.287, 5.799], [0.232, 5.026, 5.15], [1.898, 9.824, 10.259], [2.716, 5.594, 5.564], [6.854, 4.629, 5.846], [5.634, 1.477, 6.212], [7.288, 1.22, 8.404], [7.558, 3.801, 12.381], [9.772, 1.103, 6.351], [8.852, 9.391, 11.023], [5.046, 8.304, 6.792], [3.22, 8.6, 8.522], [7.505, 5.507, 10.576], [7.73, 6.75, 9.583], [6.85, 6.189, 6.356], [1.742, 8.638, 9.168], [0.929, 5.877, 7.579], [10.278, 2.436, 5.552], [1.36, 9.739, 11.806], [7.044, 1.832, 6.908], [1.954, 8.546, 12.759], [3.164, 3.151, 21.784], [9.148, 8.898, 16.615], [1.916, 6.643, 23.37], [6.019, 4.898, 23.794], [5.562, 9.384, 15.67], [0.613, 10.176, 19.541], [0.769, 4.894, 23.796], [1.916, 3.145, 23.37], [9.132, 3.16, 18.108], [8.414, 3.145, 21.784], [1.88, 9.925, 15.228], [8.678, 6.083, 13.889], [9.828, 8.393, 22.266], [7.166, 3.146, 23.37], [2.514, 6.667, 17.777], [3.871, 3.28, 19.132], [0.772, 8.394, 23.79], [4.578, 8.397, 22.266], [5.693, 10.147, 21.98], [4.339, 5.222, 20.17], [10.042, 3.318, 16.325], [4.385, 1.492, 20.1], [0.771, 1.396, 23.793], [8.413, 6.648, 21.783], [1.719, 1.318, 19.947], [9.614, 10.156, 18.203], [3.572, 10.186, 19.506], [3.212, 4.899, 23.742], [5.739, 6.569, 19.308], [0.442, 6.642, 21.98], [0.344, 5.02, 16.711], [9.664, 8.64, 20.201], [0.534, 6.502, 19.275], [7.988, 10.002, 19.542], [4.918, 9.977, 18.126], [0.444, 3.146, 21.98], [3.162, 10.145, 21.782], [4.897, 9.679, 13.08], [9.829, 4.894, 22.267], [2.106, 4.131, 19.316], [8.511, 3.358, 15.079], [2.239, 1.088, 16.426], [5.597, 7.446, 17.545], [8.463, 1.399, 23.742], [1.915, 10.144, 23.367], [8.937, 6.609, 19.623], [9.707, 1.427, 20.176], [7.319, 5.199, 19.534], [9.829, 1.396, 22.266], [6.02, 1.396, 23.795], [7.164, 6.646, 23.369], [7.994, 3.165, 19.716], [3.213, 8.396, 23.74], [2.496, 6.775, 19.747], [3.212, 1.397, 23.735], [6.21, 1.857, 13.865], [8.46, 4.897, 23.738], [4.578, 4.897, 22.267], [7.25, 7.943, 19.722], [8.464, 8.396, 23.742], [8.412, 10.147, 21.784], [0.568, 2.908, 19.383], [5.692, 3.146, 21.981], [3.163, 6.646, 21.783], [6.021, 8.398, 23.793], [5.168, 4.7, 18.043], [0.44, 10.145, 21.98], [4.384, 8.113, 20.063], [4.58, 1.396, 22.264], [7.166, 10.146, 23.371], [5.692, 6.648, 21.979], [0.723, 2.152, 14.879], [7.786, 2.696, 13.668], [6.288, 2.683, 16.574], [9.726, 4.532, 20.172], [4.674, 4.053, 15.154], [7.358, 9.499, 17.599], [5.137, 2.334, 15.275], [1.94, 8.734, 19.943], [5.114, 8.436, 14.289], [7.194, 1.35, 19.6], [3.61, 7.655, 14.777], [1.825, 8.151, 14.625], [3.66, 2.84, 12.895], [3.53, 2.305, 17.435], [0.921, 2.75, 12.24], [0.605, 7.995, 16.356], [4.211, 0.94, 12.716], [0.716, 6.565, 17.451], [10.093, 8.315, 13.841], [2.138, 10.314, 17.99], [5.802, 4.442, 16.46], [2.461, 3.528, 11.834], [7.019, 5.515, 15.879], [9.129, 1.743, 13.098], [9.212, 10.33, 15.14]]}, "run_times": ["melt and quench of 2 cells with the learned potential PET-MAD, 64 runs (169 atoms): 2,138 to 6,758 s each on 4 vCPUs (AMD EPYC, Intel Xeon).", "r²SCAN relaxation, 127 runs (169 atoms): 109 to 902 s each on 16 vCPUs (AMD EPYC, Intel Xeon).", "HSE06 single point, 4 runs (169 atoms): 449 to 876 s each on 16 vCPUs (AMD EPYC, Intel Xeon)."]}